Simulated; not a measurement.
{"material": "amorphous Si₈₆Y₁₄ oxynitride with 72% N", "family": "silicate glasses and oxynitrides", "design": {"base": "Si", "second": "Y", "second_percent": 14, "third": null, "third_percent": 0, "fourth": null, "fourth_percent": 0, "nitrogen": 72}, "nominal_atomic_percent": {"N": 42.24, "O": 16.43, "Si": 35.55, "Y": 5.79}, "method": "One cell of this glass, which learned potentials quenched from the melt and DFT then relaxed. One cell's values scatter about the glass's. Springs kept the hot anions from pairing. So fast a quench leaves more disorder than a real glass has, and the composition may really crystallise or unmix. VASP then calculated the cells in r²SCAN+rVV10 at one k-point, without spin. A cell counts as relaxed if no force is over 0.15 eV/Å. A learned potential proposes how the ions follow a strain or a field, and directions in which it slides are pinned. That can leave one cell's modulus a fifth too high. The moduli are Voigt's averages, an upper bound. Neighbours are counted within 1.32 times the cation's usual distance to its three nearest anions, and their means are over the cations. The mean bond length averages each kind of bond's median. The formation energy is from the elements' crystals and molecules, whose runs had their own cutoff and k-meshes, with no correction. The electrons' responses are plain r²SCAN's. The spectrum is of independent electrons on a finer mesh, with the empty bands raised by HSE06's shift. Tauc's line is fitted where α is 30,000 to 200,000 per cm, and no gap is given where it ends well below the cells' lowest transitions. The index is at 633 nm, from ε∞ in a finite field, with that spectrum's dispersion.", "check_against_measurements": {"summary": "Against measurements on dense films and bulk glasses of oxides and oxynitrides, this method's mean error, and its root-mean-square error in a change, were: density 1% low and 5% (45 cases); Young's modulus 18% low and 21% (29 cases); index 1% high and 3% (34 cases); dielectric constant κ 3% low and 37% (76 cases); Tauc gap 13% low and 23% (31 cases, and 1 with no value). Over amorphous materials of all sorts, they were 1% high and 2% for 50 bond lengths, and 1% high and 13% for 53 coordination numbers. No formation energy or thermal conductivity was compared.", "properties": {"density": {"bar": "met", "least_change_taken_as_resolved": "12%"}, "Young's modulus": {"bar": "missed, with an error in a change of 21% (23% among films), against a bar of 11% and 64% for predicting no change", "least_change_taken_as_resolved": "26%"}, "refractive index": {"bar": "missed, with an error in a change of 4.1% among films, against a bar of 3.5% and 19% for predicting no change", "least_change_taken_as_resolved": "7%"}, "dielectric constant κ": {"bar": "missed, with an error in a change of 37% (45% among films), against a bar of 15% and 90% for predicting no change", "least_change_taken_as_resolved": "45%"}, "Tauc gap": {"bar": "missed, with an error in a change of 23%, against a bar of 9% and 39% for predicting no change", "least_change_taken_as_resolved": "26%"}, "mean bond length": {"bar": "missed, with an error in a change of 2.7% among films, against a bar of 2% and 22% for predicting no change", "least_change_taken_as_resolved": "4%"}, "mean coordination number": {"bar": "missed, with an error in a change of 13% (15% among films), against a bar of 10% and 69% for predicting no change", "least_change_taken_as_resolved": "17%"}}}, "atoms_in_the_cell": {"N": 44, "O": 17, "Si": 37, "Y": 6}, "density_g_per_cm3": 3.33, "youngs_modulus_gpa": 211.411, "mean_coordination": 4.395, "mean_bond_length_angstrom": 1.891, "formation_energy_ev_per_atom": -1.697, "static_dielectric_constant": 9.53, "refractive_index": 1.966, "tauc_gap_ev": 4.445, "bulk_modulus_gpa": 141.587, "shear_modulus_gpa": 84.487, "electronic_dielectric_constant": 3.757, "hse06_gap_between_levels_at_gamma_ev": 4.357, "failures": [], "structure_from_the_learned_potential": {"cubic_cell_side_angstrom": 10.709, "positions_angstrom": {"N": [[2.53, 9.01, 2.457], [4.502, 6.208, 6.556], [7.054, 3.352, 6.407], [10.22, 1.266, 5.785], [6.462, 0.835, 7.717], [10.275, 6.307, 4.205], [10.422, 7.581, 10.588], [10.336, 4.147, 6.173], [0.519, 9.473, 8.803], [8.747, 7.409, 2.176], [5.189, 5.103, 2.219], [2.364, 3.883, 2.008], [0.361, 8.511, 6.112], [0.207, 1.43, 9.158], [6.714, 3.899, 0.415], [8.919, 7.791, 8.081], [4.889, 8.061, 1.057], [7.584, 0.902, 5.108], [3.812, 4.272, 10.523], [9.469, 9.561, 4.064], [2.493, 8.303, 10.395], [3.549, 0.473, 1.095], [8.305, 0.923, 2.449], [5.319, 1.762, 10.226], [5.501, 10.101, 9.892], [7.922, 5.026, 2.815], [2.962, 9.874, 5.132], [2.68, 6.274, 1.564], [6.296, 8.416, 6.883], [1.695, 5.63, 6.081], [4.904, 7.659, 8.981], [2.822, 8.266, 7.346], [6.973, 5.895, 7.987], [4.192, 7.342, 4.001], [8.87, 5.593, 10.085], [0.894, 3.442, 4.147], [6.28, 2.755, 3.268], [2.734, 6.1, 8.582], [4.94, 1.655, 5.576], [3.42, 2.008, 3.731], [7.401, 7.837, 10.351], [4.818, 10.212, 3.642], [8.91, 9.926, 6.864], [1.095, 4.987, 10.453]], "O": [[0.014, 5.81, 8.257], [1.297, 1.175, 2.428], [10.58, 5.23, 1.935], [2.982, 0.365, 9.08], [4.349, 4.419, 4.699], [8.041, 3.48, 8.832], [5.436, 3.807, 8.584], [0.934, 10.146, 0.638], [6.381, 6.131, 4.724], [7.03, 9.326, 2.489], [9.156, 9.644, 1.067], [8.937, 3.037, 4.198], [8.518, 7.568, 5.523], [8.057, 0.82, 9.87], [1.807, 3.79, 8.196], [1.715, 0.125, 7.021], [9.366, 3.167, 0.475]], "Si": [[8.893, 8.047, 0.659], [10.162, 8.882, 7.616], [2.884, 6.501, 6.924], [0.791, 4.744, 7.319], [6.517, 0.76, 9.395], [1.37, 5.15, 1.409], [2.472, 4.673, 9.464], [10.534, 5.958, 9.888], [0.866, 8.821, 10.329], [8.027, 6.748, 9.112], [3.935, 0.571, 4.588], [0.624, 5.047, 4.88], [10.331, 2.745, 5.091], [1.325, 0.366, 8.591], [6.834, 4.141, 7.872], [5.725, 8.391, 10.344], [1.99, 2.616, 3.044], [9.332, 5.949, 2.652], [7.792, 1.911, 3.713], [9.964, 8.007, 4.824], [5.657, 6.972, 7.546], [6.589, 4.188, 2.158], [9.121, 0.061, 5.356], [8.524, 9.926, 2.623], [2.147, 10.561, 1.736], [1.878, 9.355, 6.34], [3.183, 7.666, 9.0], [3.205, 7.883, 1.264], [3.686, 8.916, 3.805], [4.779, 6.029, 4.865], [8.283, 4.008, 10.423], [4.78, 2.911, 4.332], [5.288, 3.478, 10.171], [4.1, 0.523, 10.279], [6.517, 1.692, 6.267], [7.935, 8.472, 6.808], [3.728, 4.882, 1.494]], "Y": [[9.876, 1.131, 0.53], [5.77, 0.349, 1.938], [6.349, 7.176, 2.658], [9.149, 1.592, 7.937], [8.109, 5.019, 5.192], [4.804, 9.937, 7.419]]}}, "structure_relaxed_by_dft": {"cubic_cell_side_angstrom": 10.706, "positions_angstrom": {"N": [[2.526, 9.008, 2.456], [4.508, 6.201, 6.55], [7.048, 3.358, 6.399], [10.233, 1.261, 5.784], [6.459, 0.824, 7.717], [10.265, 6.3, 4.209], [10.412, 7.578, 10.587], [10.328, 4.146, 6.177], [0.522, 9.468, 8.798], [8.763, 7.432, 2.191], [5.187, 5.097, 2.221], [2.356, 3.882, 2.01], [0.36, 8.509, 6.103], [0.22, 1.432, 9.156], [6.713, 3.892, 0.41], [8.908, 7.799, 8.083], [4.886, 8.048, 1.056], [7.583, 0.902, 5.11], [3.814, 4.262, 10.524], [9.467, 9.559, 4.065], [2.488, 8.295, 10.392], [3.534, 0.485, 1.092], [8.315, 0.921, 2.46], [5.317, 1.766, 10.213], [5.525, 10.103, 9.93], [7.918, 5.029, 2.796], [2.975, 9.867, 5.15], [2.682, 6.272, 1.572], [6.282, 8.431, 6.869], [1.699, 5.621, 6.077], [4.908, 7.675, 8.975], [2.807, 8.252, 7.349], [6.974, 5.9, 7.977], [4.174, 7.341, 4.007], [8.87, 5.582, 10.08], [0.871, 3.441, 4.132], [6.27, 2.748, 3.267], [2.76, 6.084, 8.583], [4.948, 1.644, 5.57], [3.393, 2.021, 3.759], [7.399, 7.825, 10.357], [4.804, 10.215, 3.624], [8.91, 9.926, 6.86], [1.102, 4.998, 10.45]], "O": [[0.023, 5.816, 8.254], [1.286, 1.17, 2.43], [10.575, 5.258, 1.918], [3.005, 0.329, 9.067], [4.346, 4.418, 4.694], [8.039, 3.479, 8.824], [5.435, 3.807, 8.575], [0.931, 10.134, 0.638], [6.379, 6.133, 4.712], [7.025, 9.326, 2.489], [9.139, 9.653, 1.058], [8.919, 3.042, 4.213], [8.506, 7.564, 5.52], [8.061, 0.832, 9.875], [1.808, 3.78, 8.195], [1.726, 0.125, 7.021], [9.371, 3.154, 0.469]], "Si": [[8.89, 8.051, 0.662], [10.159, 8.876, 7.61], [2.889, 6.485, 6.923], [0.793, 4.737, 7.319], [6.522, 0.757, 9.395], [1.372, 5.155, 1.407], [2.475, 4.664, 9.464], [10.531, 5.955, 9.889], [0.863, 8.812, 10.323], [8.032, 6.745, 9.11], [3.929, 0.576, 4.583], [0.621, 5.044, 4.881], [10.323, 2.743, 5.094], [1.334, 0.36, 8.591], [6.829, 4.147, 7.864], [5.728, 8.387, 10.346], [1.974, 2.617, 3.046], [9.327, 5.954, 2.651], [7.785, 1.91, 3.714], [9.956, 8.002, 4.817], [5.654, 6.982, 7.535], [6.586, 4.184, 2.154], [9.125, 0.067, 5.351], [8.528, 9.919, 2.628], [2.14, 10.555, 1.734], [1.873, 9.346, 6.341], [3.185, 7.657, 9.001], [3.203, 7.877, 1.265], [3.68, 8.916, 3.806], [4.775, 6.03, 4.863], [8.283, 4.0, 10.421], [4.774, 2.907, 4.335], [5.288, 3.479, 10.165], [4.107, 0.522, 10.282], [6.522, 1.694, 6.272], [7.924, 8.479, 6.805], [3.728, 4.877, 1.499]], "Y": [[9.891, 1.121, 0.543], [5.79, 0.35, 1.928], [6.357, 7.174, 2.649], [9.157, 1.589, 7.946], [8.108, 5.039, 5.196], [4.766, 9.95, 7.391]]}}, "run_times": ["melt and quench on the learned potential PET-MAD-S 1.6 (with VASP's single points, to correct its pressure), 6 runs (99 to 104 atoms): 2,997 to 3,260 s each on 4 vCPUs (Intel Xeon).", "r²SCAN+rVV10 relaxation in VASP, 6 runs (99 to 104 atoms): 196 to 952 s each on 16 vCPUs (AMD EPYC, Intel Xeon).", "r²SCAN response to a field in VASP, 4 runs (99 to 104 atoms): 633 to 1,052 s each on 16 vCPUs (AMD EPYC, Intel Xeon).", "r²SCAN+rVV10 force constants in VASP, 4 runs (99 to 104 atoms): 366 to 464 s each on 16 vCPUs (Intel Xeon).", "r²SCAN+rVV10 elastic constants in VASP, 6 runs (99 to 104 atoms): 544 to 684 s each on 16 vCPUs (AMD EPYC, Intel Xeon).", "HSE06 levels in VASP, 4 runs (99 to 104 atoms): 101 to 202 s each on 16 vCPUs (AMD EPYC, Intel Xeon).", "r²SCAN optical spectrum in VASP, 4 runs (99 to 104 atoms): 432 to 822 s each on 16 vCPUs (AMD EPYC, Intel Xeon)."]}